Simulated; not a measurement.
{"formula": "TaV5Cr6", "space_group": "Cmmm", "property": "orbital make-up of the electronic states", "method": {"name": "r²SCAN, with Löwdin's projections of the states", "program": "our DFT code", "known_error": "In our tests on 61 crystals, our DFT code and VASP agreed within 0.05 eV on a centre and 1 point on a share nine times in ten, but another choice of orbitals often changes a share by 10 to 60% of itself, and typically moves a centre by 0.1 eV, or by 0.3 for an early metal's d and 0.7 for a metal's p."}, "notes": ["Our DFT code projects the states on free atoms' orbitals, made orthogonal by Löwdin's method, and our own script averages over energy, so counts and shares are approximate.", "A shell's centre is the mean energy of the middle 80% of its filled states, over all its element's atoms, and its marks are the means around their 10% and 90% points. Its count includes its share of the bonds, so a formally empty shell has one too.", "Energies are from the Fermi level, and states are counted down to −17 eV. A shell may have gaps between its marks, so its centre is a mean and needn't be a level. Weight in a distant band can pull a mark far out, and the centre too.", "Densities of states are of both spins, and are converged to about 5%, except beside narrow peaks and in dips. Those at the Fermi level are averaged over about 0.1 eV, so beside a steep edge they take in its tail.", "The rest of the states lies in shells that aren't named, such as most elements' outer s, or in no orbital, as between the atoms. Most metals' empty p shells aren't projected on, so their neighbours' counts and shares take in part of that weight.", "These states are calculated without spin–orbit coupling, which would split Ta 5d.", "The remaining notes are on the crystal's structure and ground state.", "r²SCAN puts the magnetic metals Cr, Fe and Co too low in energy beside many of their compounds, so one that has been made can seem unstable, most of all where that element is among its competing phases.", "r²SCAN can give a metal moments that are too large, or that the real one lacks, and can choose the wrong order."], "values": {"filled_shells": {"Ta 5d": {"electrons_per_atom": 4.1, "centre_eV": -2.33, "lower_mark_eV": -3.7, "upper_mark_eV": -0.6}, "V 3d": {"electrons_per_atom": 3.9, "centre_eV": -1.54, "lower_mark_eV": -3.2, "upper_mark_eV": -0.4}, "Cr 3d": {"electrons_per_atom": 5.2, "centre_eV": -1.63, "lower_mark_eV": -3.2, "upper_mark_eV": -0.4}}, "states_at_the_fermi_level_per_eV_per_atom": 0.91, "mean_states_per_eV_per_atom_in_ranges_from_the_fermi_level": {"−1.5 to 0 eV": 1.63, "−0.3 to 0 eV": 1.16, "0 to 0.3 eV": 0.78, "0 to 1.5 eV": 0.45}, "shares_at_the_fermi_level_percent": {"V 3d": 41, "Cr 3d": 37, "Ta 5d": 6, "the rest": 16}, "states_at_the_fermi_level_per_eV_per_atom_of_its_element": {"Ta 5d": 0.66, "V 3d": 0.9, "Cr 3d": 0.67}}, "structure": {"cell": {"a": 4.216, "b": 12.633, "c": 5.967}, "sites": [["Ta", "2a", 0, 0, 0], ["V", "2d", 0, 0, 0.5], ["V", "4i", 0, 0.333, 0], ["V", "4j", 0, 0.3333, 0.5], ["Cr", "4l", 0, 0.5, 0.2582], ["Cr", "8n", 0, 0.17, 0.2545]], "relaxed_in": "r²SCAN", "starting_structure": "a calculated one from the Alexandria database"}, "ground_state": {"method": "r²SCAN", "program": "our DFT code", "energy_above_hull_meV_per_atom": 87, "magnetic_order": "ferrimagnetic"}, "notes_on_the_results": {"notes": ["Within 1.5 eV of the Fermi level the density of states, per eV and atom and averaged over about 0.1 eV, is highest (2.10) at −0.95 eV. It stays above half of that from −2.18 to −0.08 eV, which reaches beyond those 1.5 eV. Within 1.5 eV of the Fermi level it is lowest (0.31) at +1.25 eV."]}, "run_times": {"this_property": ["Our DFT code, r²SCAN single point with density of states (12 atoms, 486 k-points, 3,179-point k-mesh for the density of states, spin-polarised): 62 s on 16 vCPUs (AMD EPYC)."]}}